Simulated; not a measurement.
{"formula": "SrIrPdGaSn", "space_group": "P4/nmm", "property": "surface energy and work function", "of": {"face": "(1 0 0)", "termination": "SrIrPdGaSn, with SrIrPdGaSn at 2.28 Å beneath it as cut"}, "method": {"name": "r²SCAN on a slab", "program": "dft", "known_error": "In our r²SCAN tests, work functions were 0.2 eV too low on average and up to 0.7 (37 faces of 16 crystals), and five elements' mean surface energies within 21% of measurement; compounds' are untested."}, "notes": ["The surface stress is rough: in our test on one face of a metal, it went from 0.8 to 1.9 N/m with the mesh and the thickness.", "The cut breaks 8.6 Sr–Ir (3.51 Å), 8.6 Sr–Sn (3.46 Å), 4.3 Ir–Ga (2.52 Å), 4.3 Pd–Pd (3.23 Å), 4.3 Pd–Sn (2.67 Å), 4.3 Sr–Ga (3.36 Å) and 4.3 Sr–Pd (3.49 Å) bonds per nm², for the two new faces together.", "The slab is bare and stoichiometric. A learned potential (PET-OMat) chose its cut and starting positions, from which r²SCAN relaxed it, with its middle held. A reconstruction may have been missed, and no other thickness was tried.", "The values leave out spin–orbit coupling."], "values": {"surface_energy_J_per_m2": 0.98, "work_function_eV": 3.65, "tensile_surface_stress_averaged_over_directions_N_per_m": 1.6, "outer_atoms_move_out_from_slab_middle_A": {"Sr": -0.09, "Ir": -0.31, "Pd": -0.3, "Ga": 0.24, "Sn": 0.21}}, "structure": {"origin_choice": 2, "cell": {"a": 4.565, "c": 10.191}, "sites": [["Sr", "2c", 0.25, 0.25, 0.2585], ["Ir", "2c", 0.25, 0.25, 0.6055], ["Pd", "2a", 0.75, 0.25, 0], ["Ga", "2b", 0.75, 0.25, 0.5], ["Sn", "2c", 0.25, 0.25, 0.8634]], "relaxed_in": "r²SCAN", "starting_structure": "a calculated one from the Open Quantum Materials Database", "slab": {"atoms": 30, "thickness_A": 13.7, "surface_cell": {"a": 4.57, "b": 10.19, "gamma": 90.0}}}, "ground_state": {"method": "r²SCAN", "program": "dft", "energy_above_hull_meV_per_atom": 47, "magnetic_order": "none"}, "run_times": {"this_property": ["The learned potential PET-OMat, first guess at the structure, which DFT may not use (10 atoms): 8 s on 4 vCPUs (AMD EPYC).", "The learned potential PET-OMat, screening and relaxations of candidate slabs, 3 runs (at most 112 atoms): from 82 s (1 face) to 9.2 min (13 faces) on 16 vCPUs (AMD EPYC), summing to 12 min.", "r²SCAN relaxation in a fixed cell, 5 runs (cell with vacuum): from 45 s (20 atoms, 64 k-points, 4 steps) to 1.8 min (30 atoms, 32 k-points, 6 steps) on 16 vCPUs (Intel Xeon), summing to 6.5 min.", "r²SCAN single point, 9 runs: from 21 s (10 atoms, 1,008 k-points) to 2.8 min (40 atoms, 72 k-points, cell with vacuum) on 16 vCPUs (Intel Xeon), summing to 9.3 min.", "Together these used 7.5 vCPU-hours.", "These runs were for 5 cuts of its faces together."]}}